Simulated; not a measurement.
{"formula": "Ni2RhZn4", "space_group": "I4/mmm", "property": "plasma frequency and Fermi velocity", "method": {"name": "r²SCAN", "program": "The DFT code and BoltzTraP2 26.3.1", "known_error": "In our tests on 28 metals, its plasma frequencies missed the measured ones by 13% in the median and were mostly too high, most of all in the magnets Fe and FeSn, at 1.7 and 2.6 times the measured."}, "notes": ["BoltzTraP2 interpolated the bands from 483 irreducible k-points. The sums over the Fermi surface are at 300 K, without spin–orbit coupling. The plasma frequency is Drude's, unscreened. All electrons are taken to have one mean free path λ, which isn't calculated. Correlations that make electrons heavier are left out."], "values": {"plasma_frequency_eV": 4.82, "rms_fermi_velocity_1e5_m_per_s": 5.84, "resistivity_times_mean_free_path_1e-16_ohm_m2": 13.4, "lowest_plasma_frequency_eV": 4.05, "highest_plasma_frequency_eV": 6.07, "resistivity_times_mean_free_path_along_best_axis_1e-16_ohm_m2": 8.62, "resistivity_times_mean_free_path_along_worst_axis_1e-16_ohm_m2": 18.7}, "structure": {"cell": {"a": 5.706, "c": 5.845}, "sites": [["Ni", "4c", 0, 0.5, 0], ["Rh", "2a", 0, 0, 0], ["Zn", "8f", 0.25, 0.25, 0.25]], "relaxed_in": "r²SCAN", "starting_structure": "a calculated one from the Alexandria database"}, "ground_state": {"method": "r²SCAN", "program": "dft", "energy_above_hull_meV_per_atom": 57, "magnetic_order": "none"}, "notes_on_the_results": {"notes": ["The plasma frequency is 4.05 eV in the ab plane and 6.07 along c, with a root mean square of 4.82. On their own k-mesh, these sums have 0.35 states per eV and atom at the Fermi level.", "The resistivity times λ is 18.7 × 10⁻¹⁶ Ω m² in the ab plane and 8.62 along c, with a harmonic mean of 13.4."]}, "run_times": {"this_property": ["r²SCAN single point with band energies, 2 runs (7 atoms, 8×8×8 k-mesh): 16 s (bands at 78 k-points) and 23 s (bands at 196 k-points) on 4 vCPUs (AMD EPYC).", "r²SCAN single point with band energies, 3 runs (7 atoms, 8×8×8 k-mesh): from 10 s to 11 s (both of those: bands at 320 k-points) on 16 vCPUs (AMD EPYC), summing to 32 s.", "BoltzTraP2, band interpolation and Boltzmann transport, 3 runs (7 atoms, 5 bands): from 10 s (483 irreducible k-points) to 12 s (78 irreducible k-points) on 4 vCPUs (AMD EPYC), summing to 33 s.", "Together these used 13 vCPU-minutes."]}}